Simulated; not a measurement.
{"series": "the core lines of amorphous Al₂O₃ between electrodes, by the electrode", "what_changes": "the electrode, and with it the interfaces' bonds and dipoles", "about": "These values are gathered from the members' own records, and the series may have further members that aren't given here. A pair of members is compared in the methods that have both. The methods disagree on it if two put it in opposite orders, each by more than any stated margin, and it's otherwise too close to tell if one is within that margin. Signs are counted likewise. A percentage is null where the mean size is within the margin. Agreement between methods doesn't show that they're right.", "quantities": [{"quantity": "the mean Al 2p binding energy from the Fermi level, in eV", "methods_and_checks": ["XPS binding energies by ΔSCF in VASP 6.6.1, with plane waves to 420 eV and PAW potentials, in the meta-GGA r²SCAN, the meta-GGA LAK and the GGA PBEsol, each self-consistent. A binding energy is the total energy with one core electron taken from one atom, less the ground state's, with the atoms held. The valence electrons relax about the hole. The hole is spherical and has no spin, and the other core electrons are frozen, so there are no multiplets, spin–orbit splittings, satellites or widths. The structures were relaxed beforehand in our DFT code's r²SCAN. The runs have the one k-point (¼, ¼, 0), 0.2 eV of Gaussian smearing and no spin. The electron goes to the Fermi level, so the cell stays neutral. The hole's periodic images are removed by this study's own model of a Gaussian charge between grounded plates, with the oxide's calculated optical permittivity. The metal's electrons screen the hole, partly on its own atom, whose gain is counted in the bands within about 1 eV of the Fermi level. Holes are made only in the metal and within about 5.5 Å of it, since in so small a cell a further one and its images can pull the oxide's conduction band down to the Fermi level. Each binding energy is calculated as a difference from the same line in a gas, and put on an absolute scale by the measured Al 2p at 79.33 eV in Al(C₅H₇O₂)₃ (as given in Schaaf, Lawrence Berkeley Laboratory preprint LBL-4176, 1975, on an old scale that is probably about 0.2 eV low). A shift uses no measured value. Against measurements, this study's HSE06 values (r²SCAN's at metals) were off on average by 0.32 eV (28.4%) in 55 shifts of atoms at interfaces or defects (with the right sign in 50 of the 51 of 0.3 eV or more), 0.33 eV (12.1%) in 16 shifts between layers (with the right sign in 16 of the 16 of 0.3 eV or more) and 0.42 eV (42% of a typical shift of 1 eV) in 38 lines counted from another element's or from a metal's Fermi level. Our marks are 25% with nine right signs in ten for each of the first two groups, and 0.5 eV for the third. By those, the first misses. Without GeO₂'s values, whose miss led us to change Ge's PAW file, the first group was 0.29 eV (26.6%) off, and the first misses. 49 more measured values have no calculated one. A measured peak's assignment to a bonding is itself often inferred, and some were measured on another shell, as Ga's and Ge's 3d. As a test of the frozen core, HSE06's shifts between gas molecules were set against all-electron ΔSCF in PySCF: Al 2p was, on average over 2 shifts, 0.15 eV (12%) off. Each value is a layer's mean, in one small model, and atoms of one bonding differ by a few tenths of an eV in a glass. The core is frozen but for the hole."], "members": [{"member": "in a stack of amorphous Al₂O₃ between Mo(110) electrodes", "note": "At a gate the oxide's mean line has the screening of up to three holes, which the metal screens unevenly, so it's uncertain by a few tenths of an eV."}, {"member": "in a stack of amorphous Al₂O₃ between Mo(110) electrodes with 6.2 more O per nm²", "note": "At a gate the oxide's mean line has the screening of up to three holes, which the metal screens unevenly, so it's uncertain by a few tenths of an eV.", "r²SCAN": 75.41, "LAK": 75.43, "PBEsol": 75.36}, {"member": "in a stack of amorphous Al₂O₃ between Pt(111) electrodes", "note": "In r²SCAN this glass's bands lie about 0.5 eV lower in its middle than near its faces, which a charged defect feels. At a gate the oxide's mean line has the screening of up to three holes, which the metal screens unevenly, so it's uncertain by a few tenths of an eV.", "r²SCAN": 73.94, "LAK": 74.02, "PBEsol": 73.95}, {"member": "in a stack of amorphous Al₂O₃ between Ru(0001) electrodes", "note": "At a gate the oxide's mean line has the screening of up to three holes, which the metal screens unevenly, so it's uncertain by a few tenths of an eV.", "r²SCAN": 74.8, "LAK": 74.86, "PBEsol": 74.75}, {"member": "in a stack of amorphous Al₂O₃ between TaN(001) electrodes", "note": "At a gate the oxide's mean line has the screening of up to three holes, which the metal screens unevenly, so it's uncertain by a few tenths of an eV."}, {"member": "in a stack of amorphous Al₂O₃ between TaN(001) electrodes with 4.8 more O per nm²", "note": "In r²SCAN this glass's bands lie about 0.4 eV higher in its middle than near its faces, which a charged defect feels. At a gate the oxide's mean line has the screening of up to three holes, which the metal screens unevenly, so it's uncertain by a few tenths of an eV.", "r²SCAN": 75.4, "LAK": 75.5, "PBEsol": 75.38}, {"member": "in a stack of amorphous Al₂O₃ between TiN(001) electrodes", "note": "In r²SCAN this glass's bands lie about 0.6 eV lower in its middle than near its faces, which a charged defect feels. At a gate the oxide's mean line has the screening of up to three holes, which the metal screens unevenly, so it's uncertain by a few tenths of an eV.", "r²SCAN": 76.13, "LAK": 76.25, "PBEsol": 75.88}, {"member": "in a stack of amorphous Al₂O₃ between TiN(001) electrodes with 5.2 more O per nm²", "note": "At a gate the oxide's mean line has the screening of up to three holes, which the metal screens unevenly, so it's uncertain by a few tenths of an eV.", "r²SCAN": 74.41, "LAK": 74.45, "PBEsol": 74.41}, {"member": "in a stack of amorphous Al₂O₃ between W(110) electrodes", "note": "At a gate the oxide's mean line has the screening of up to three holes, which the metal screens unevenly, so it's uncertain by a few tenths of an eV.", "r²SCAN": 75.48, "LAK": 75.51, "PBEsol": 75.4}, {"member": "in a stack of amorphous Al₂O₃ between W(110) electrodes with 6.2 more O per nm²", "note": "At a gate the oxide's mean line has the screening of up to three holes, which the metal screens unevenly, so it's uncertain by a few tenths of an eV.", "r²SCAN": 75.48, "LAK": 75.54, "PBEsol": 75.42}]}, {"quantity": "the mean O 1s binding energy from the Fermi level, in eV", "methods_and_checks": ["XPS binding energies by ΔSCF in VASP 6.6.1, with plane waves to 420 eV and PAW potentials, in the meta-GGA r²SCAN, the meta-GGA LAK and the GGA PBEsol, each self-consistent. A binding energy is the total energy with one core electron taken from one atom, less the ground state's, with the atoms held. The valence electrons relax about the hole. The hole is spherical and has no spin, and the other core electrons are frozen, so there are no multiplets, spin–orbit splittings, satellites or widths. The structures were relaxed beforehand in our DFT code's r²SCAN. The runs have the one k-point (¼, ¼, 0), 0.2 eV of Gaussian smearing and no spin. The electron goes to the Fermi level, so the cell stays neutral. The hole's periodic images are removed by this study's own model of a Gaussian charge between grounded plates, with the oxide's calculated optical permittivity. The metal's electrons screen the hole, partly on its own atom, whose gain is counted in the bands within about 1 eV of the Fermi level. Holes are made only in the metal and within about 5.5 Å of it, since in so small a cell a further one and its images can pull the oxide's conduction band down to the Fermi level. Each binding energy is calculated as a difference from the same line in a gas, and put on an absolute scale by the measured O 1s at 539.9 eV in H₂O (as given in Huang, J. Chem. Theory Comput., 20, 7990, 2024). A shift uses no measured value. Against measurements, this study's HSE06 values (r²SCAN's at metals) were off on average by 0.32 eV (28.4%) in 55 shifts of atoms at interfaces or defects (with the right sign in 50 of the 51 of 0.3 eV or more), 0.33 eV (12.1%) in 16 shifts between layers (with the right sign in 16 of the 16 of 0.3 eV or more) and 0.42 eV (42% of a typical shift of 1 eV) in 38 lines counted from another element's or from a metal's Fermi level. Our marks are 25% with nine right signs in ten for each of the first two groups, and 0.5 eV for the third. By those, the first misses. Without GeO₂'s values, whose miss led us to change Ge's PAW file, the first group was 0.29 eV (26.6%) off, and the first misses. 49 more measured values have no calculated one. A measured peak's assignment to a bonding is itself often inferred, and some were measured on another shell, as Ga's and Ge's 3d. Of the shifts in the first two groups, O's 12 were 0.50 eV (32.1%) off. As a test of the frozen core, HSE06's shifts between gas molecules were set against all-electron ΔSCF in PySCF: O 1s was, on average over 15 shifts, 0.02 eV (1%) off. Each value is a layer's mean, in one small model, and atoms of one bonding differ by a few tenths of an eV in a glass. The core is frozen but for the hole."], "members": [{"member": "in a stack of amorphous Al₂O₃ between Mo(110) electrodes", "note": "At a gate the oxide's mean line has the screening of up to three holes, which the metal screens unevenly, so it's uncertain by a few tenths of an eV."}, {"member": "in a stack of amorphous Al₂O₃ between Mo(110) electrodes with 6.2 more O per nm²", "note": "At a gate the oxide's mean line has the screening of up to three holes, which the metal screens unevenly, so it's uncertain by a few tenths of an eV.", "r²SCAN": 531.95, "LAK": 531.96, "PBEsol": 531.96}, {"member": "in a stack of amorphous Al₂O₃ between Pt(111) electrodes", "note": "In r²SCAN this glass's bands lie about 0.5 eV lower in its middle than near its faces, which a charged defect feels. At a gate the oxide's mean line has the screening of up to three holes, which the metal screens unevenly, so it's uncertain by a few tenths of an eV.", "r²SCAN": 530.58, "LAK": 530.63, "PBEsol": 530.66}, {"member": "in a stack of amorphous Al₂O₃ between Ru(0001) electrodes", "note": "At a gate the oxide's mean line has the screening of up to three holes, which the metal screens unevenly, so it's uncertain by a few tenths of an eV.", "r²SCAN": 531.38, "LAK": 531.41, "PBEsol": 531.41}, {"member": "in a stack of amorphous Al₂O₃ between TaN(001) electrodes", "note": "At a gate the oxide's mean line has the screening of up to three holes, which the metal screens unevenly, so it's uncertain by a few tenths of an eV.", "r²SCAN": 532.7, "LAK": 532.81, "PBEsol": 532.6}, {"member": "in a stack of amorphous Al₂O₃ between TaN(001) electrodes with 4.8 more O per nm²", "note": "In r²SCAN this glass's bands lie about 0.4 eV higher in its middle than near its faces, which a charged defect feels. At a gate the oxide's mean line has the screening of up to three holes, which the metal screens unevenly, so it's uncertain by a few tenths of an eV.", "r²SCAN": 532.05, "LAK": 532.11, "PBEsol": 532.1}, {"member": "in a stack of amorphous Al₂O₃ between TiN(001) electrodes", "note": "In r²SCAN this glass's bands lie about 0.6 eV lower in its middle than near its faces, which a charged defect feels. At a gate the oxide's mean line has the screening of up to three holes, which the metal screens unevenly, so it's uncertain by a few tenths of an eV.", "r²SCAN": 532.75, "LAK": 532.85, "PBEsol": 532.59}, {"member": "in a stack of amorphous Al₂O₃ between TiN(001) electrodes with 5.2 more O per nm²", "note": "At a gate the oxide's mean line has the screening of up to three holes, which the metal screens unevenly, so it's uncertain by a few tenths of an eV.", "r²SCAN": 530.75, "LAK": 530.79, "PBEsol": 530.82}, {"member": "in a stack of amorphous Al₂O₃ between W(110) electrodes", "note": "At a gate the oxide's mean line has the screening of up to three holes, which the metal screens unevenly, so it's uncertain by a few tenths of an eV.", "r²SCAN": 532.0, "LAK": 531.98, "PBEsol": 532.0}, {"member": "in a stack of amorphous Al₂O₃ between W(110) electrodes with 6.2 more O per nm²", "note": "At a gate the oxide's mean line has the screening of up to three holes, which the metal screens unevenly, so it's uncertain by a few tenths of an eV.", "r²SCAN": 532.08, "LAK": 532.12, "PBEsol": 532.11}]}]}